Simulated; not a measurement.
{"formula": "Cs2YInI6", "space_group": "Fm-3m", "property": "spin–orbit splittings at the band edges", "method": {"name": "r²SCAN with spin–orbit coupling", "program": "dft", "known_error": "In our tests on 11 semiconductors with no atom heavier than tellurium, r²SCAN's split-off energies were typically 5% under the measured ones (in Carrier and Wei, arXiv:cond-mat/0403409), while its gaps are usually too narrow, and its spin splittings have had only one test against measurement (Sakano et al., arXiv:1205.3005)."}, "notes": ["The bands, and so the gap, were made self-consistent with spin–orbit coupling, with no atom moved.", "The crystal has an inversion, which with time reversal keeps every level twofold, so no band's spins are split.", "The remaining notes are on the crystal's structure and ground state.", "The gap of a halide in r²SCAN+rVV10 is typically 25 to 35% too narrow, by our tests."], "structure": {"cell": {"a": 12.492}, "sites": [["Cs", "8c", 0.25, 0.25, 0.25], ["Y", "4a", 0, 0, 0], ["In", "4b", 0.5, 0.5, 0.5], ["I", "24e", 0.24, 0, 0]], "relaxed_in": "r²SCAN+rVV10", "starting_structure": "a calculated one from the Materials Project"}, "values": {"r²SCAN_gap_without_the_coupling_eV": 2.52, "r²SCAN_gap_with_the_coupling_eV": 2.45, "valence_top_at": "L", "conduction_bottom_at": "L", "valence_spin_splitting_meV": 0, "valence_spin_splitting_coefficient_α_eV_Å": 0, "conduction_spin_splitting_meV": 0, "conduction_spin_splitting_coefficient_α_eV_Å": 0}, "ground_state": {"method": "r²SCAN+rVV10", "program": "dft", "energy_above_hull_meV_per_atom": 54, "magnetic_order": "none"}, "notes_on_the_results": {"notes": ["Without the coupling, the conduction edge at L has three levels within 247 meV. With it, the second pair of levels there lies 259 meV higher than the first, and the third 266 meV higher. The closest fit to one threefold level has a split-off energy of 13 meV. That doesn't count as a value, since the fit misses one of the levels by 9.8 meV.", "Without the coupling, the valence edge isn't a threefold level that lies clear of the other bands, so it gets no split-off energy."]}, "run_times": {"this_property": ["r²SCAN single point, 2 runs (10 atoms): 6 s (3×3×3 k-mesh) and 16 s (5×5×5 k-mesh) on 4 vCPUs (Intel Xeon).", "r²SCAN single point with band energies, 2 runs (10 atoms, 3×3×3 k-mesh): 16 s (bands at 12 k-points) and 17 s (bands at 22 k-points) on 4 vCPUs (Intel Xeon).", "r²SCAN+SOC single point with band energies (10 atoms, 3×3×3 k-mesh, with a search for the band edges over many further k-points): 4 s on 16 vCPUs (AMD EPYC).", "Together these used 4.7 vCPU-minutes."]}}